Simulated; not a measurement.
{"formula": "Hf2TiFe", "space_group": "Imm2", "property": "magnetic ground state among collinear orders", "method": {"name": "r²SCAN", "program": "dft", "known_error": "On metals of V to Ni other than oxides and halides in our tests, it told rightly whether a magnet has a net moment or is an antiferromagnet in 82 of 96, made strong magnets' net moments 14% too large on average, and gave moments to 13 of 22 that have no magnetic order. Its competing phases and elements may have used any of our builds. Put on one zero, their energies agreed within 0.13 meV per atom in nine of ten, but about one magnetic run in fifty ended in another state."}, "notes": ["The moments are spins alone, and a site's is that within a sphere whose radius is about 0.4 of its atom's shortest bond.", "A label such as Hf1 counts that element's sites, in the structure's order.", "The values with spin–orbit coupling rest on a further run, with no atom moved and the spins started along c. All the others leave it out.", "r²SCAN puts the magnetic metals Cr, Fe and Co too low in energy beside many of their compounds, so one that has been made can seem unstable, most of all where that element is among its competing phases.", "Plain r²SCAN's moments in the antiferromagnetic metals that we tested were about right where the measured ones are large, but 1 to 2 μB too high where those are about 2 μB or less. Plain r²SCAN also gives moments, small or large, to many metals that have no magnetic order."], "caution": "Some of these results are doubtful; see the notes after them.", "structure": {"cell": {"a": 3.201, "b": 4.653, "c": 9.509}, "sites": [["Hf", "2a", 0, 0, 0], ["Hf", "2b", 0, 0.5, 0.2162], ["Ti", "2a", 0, 0, 0.4254], ["Fe", "2b", 0, 0.5, 0.7253]], "relaxed_in": "r²SCAN", "starting_structure": "a calculated one from the Alexandria database"}, "values": {"magnetic_order": "antiferromagnetic", "kind_of_order_is_decided_in_this_method": true, "net_moment_μB_per_formula_unit": 0.0, "site_moments_μB": {"Hf1": [0.08, -0.08], "Hf2": [0.19, -0.19, 0.16, -0.16], "Ti": [0.32, -0.32, 0.23, -0.23], "Fe": [1.3, -1.3, 1.27, -1.27]}, "with_spin_orbit": {"sizes_of_spin_moments_μB": {"Hf": {"from": 0.08, "to": 0.19}, "Ti": 0.28, "Fe": 1.29}}, "without_it_on_the_same_k_points": {"sizes_of_spin_moments_μB": {"Hf": {"from": 0.08, "to": 0.19}, "Ti": 0.28, "Fe": 1.29}}, "list_of_orders": [{"order": "the ground state's order (spins opposed in none of the Fe–Fe pairs at 3.20 Å, none at 4.65 Å and half at 5.53 Å)", "energy_meV_per_magnetic_atom": -12.1}, {"order": "spins opposed in none of the Fe–Fe pairs at 3.20 Å, none at 4.65 Å and all at 5.53 Å", "energy_meV_per_magnetic_atom": -7.9}, {"order": "spins opposed in none of the Fe–Fe pairs at 3.20 Å, half at 4.65 Å and 3/4 at 5.53 Å", "energy_meV_per_magnetic_atom": -6.6}, {"order": "spins opposed in none of the Fe–Fe pairs at 3.20 Å, all at 4.65 Å and half at 5.53 Å", "energy_meV_per_magnetic_atom": -0.3}, {"order": "parallel spins on Fe", "energy_meV_per_magnetic_atom": 0}, {"order": "spins opposed in all of the Fe–Fe pairs at 3.20 Å, none at 4.65 Å and half at 5.53 Å", "energy_meV_per_magnetic_atom": 74}]}, "ground_state": {"method": "r²SCAN", "program": "dft", "energy_above_hull_meV_per_atom": 78}, "notes_on_the_results": {"notes": ["By their coarse meshes of k-points, the list's energies can be several meV off.", "Spins are parallel out to 4.65 Å, and opposed in half of the Fe–Fe pairs at 5.53 Å and in none at 5.65 Å. The spins form (001) layers 4.8 Å apart, two up and two down.", "This is the lowest state found from 16 collinear starts. The list's distances and energies, per Fe, are from rougher runs with fewer k-points, on the structure relaxed from parallel spins. With the full k-points, and relaxed only where that promised a gain, this state lies 10.3 meV per Fe below the state whose large Fe spins are parallel. Relaxing this order promised next to no gain, so its structure is the one to which the parallel start relaxed. The list leaves out further states, from +59 up."]}}